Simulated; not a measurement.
{"formula": "SrGa2Se4", "space_group": "Cccm", "property": "spin–orbit splittings at the band edges", "method": {"name": "r²SCAN with spin–orbit coupling", "program": "dft", "known_error": "In our tests on 11 semiconductors with no atom heavier than tellurium, r²SCAN's split-off energies were typically 5% under the measured ones (in Carrier and Wei, arXiv:cond-mat/0403409), while its gaps are usually too narrow, and its spin splittings have had only one test against measurement (Sakano et al., arXiv:1205.3005)."}, "notes": ["The bands, and so the gap, were made self-consistent with spin–orbit coupling, with no atom moved.", "The crystal has an inversion, which with time reversal keeps every level twofold, so no band's spins are split.", "Coordinates of k are in the reciprocal axes of the conventional cell.", "The remaining notes are on the crystal's structure and ground state.", "The gap in r²SCAN+rVV10 is typically 20 to 30% too narrow, by our tests."], "caution": "The crystal's structure or ground state is in some doubt; see the notes after the results.", "structure": {"cell": {"a": 6.261, "b": 10.869, "c": 10.923}, "sites": [["Sr", "4a", 0, 0, 0.25], ["Ga", "8l", 0.0013, 0.2607, 0], ["Se", "8k", 0.25, 0.25, 0.1692], ["Se", "8l", 0.2349, 0.9189, 0]], "relaxed_in": "r²SCAN+rVV10", "starting_structure": "a calculated one from the Materials Project"}, "values": {"r²SCAN_gap_without_the_coupling_eV": 2.21, "r²SCAN_gap_with_the_coupling_eV": 2.17, "valence_top_at": "near k = (0, 0, 0.39)", "conduction_bottom_at": "zone-boundary point k = (0, 1, 0)", "valence_spin_splitting_meV": 0, "valence_spin_splitting_coefficient_α_eV_Å": 0, "conduction_spin_splitting_meV": 0, "conduction_spin_splitting_coefficient_α_eV_Å": 0}, "ground_state": {"method": "r²SCAN+rVV10", "program": "dft", "energy_above_hull_meV_per_atom": 5, "magnetic_order": "none"}, "notes_on_the_results": {"notes": ["Without the coupling, neither edge is a threefold level that lies clear of the other bands, so no split-off energy is given.", "The remaining notes are on the crystal's structure and ground state.", "The crystal lies 5 meV per atom above another structure of this formula, one from OQMD in space group Fddd."]}, "run_times": {"this_property": ["r²SCAN single point, 2 runs (14 atoms): 10 s (32 k-points) and 17 s (108 k-points) on 4 vCPUs (AMD EPYC).", "r²SCAN single point with band energies (14 atoms, 32 k-points, bands at 57 k-points): 11 s on 16 vCPUs (AMD EPYC).", "r²SCAN single point with band energies (14 atoms, 32 k-points, bands at 15 k-points): 17 s on 4 vCPUs (AMD EPYC).", "r²SCAN+SOC single point with band energies (14 atoms, 32 k-points, with a search for the band edges over many further k-points): 5.9 min on 16 vCPUs (AMD EPYC).", "Together these used 1.7 vCPU-hours."]}}